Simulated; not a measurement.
{"material": "amorphous SiO₂/largely crystalline HfO₂ with an oxide layer of Hg, at 10.9×10¹⁴ cations/cm²", "family": "thinner and thicker dipole layers between amorphous silica and largely crystalline hafnia", "design": {"dopant": "Hg", "codopant": null, "share": 50, "cations": 12}, "added_cations_1e14_per_cm2": {"Hg": 10.88}, "method": "Learned potentials made this structure. NEP89 quenched the two films, and PET-MAD relaxed them, and then, with every mass set to 25 u, melted the middle of the stack at 5000 K, held it at 3200 K for 4.5 ps, cooled it to 1400 K in 9 ps and then to 100 K, and relaxed it. r²SCAN at 500 eV (PAW, Γ point, dipole correction) then relaxed it for up to 12 steps, towards 0.12 eV/Å. Atoms tagged 0 stayed where the potentials put them, and those tagged 2 moved as one body. The undoped stacks' and crystalline oxides' values were calculated beforehand in the DFT code, with the same PAW files. A threshold shift is the vacuum step of a blank, which is the same stack with a layer of HfO₂, less this stack's. The blank's layer has as many cations as this one. What HSE06 adds to the blank is taken from a blank with eight. No cell was tested for whether bonds still join the silica to the hafnia.", "check_against_measurements": "At this dose the method failed its check. With La, Al and Y, mean shifts from the blank were 0.37 V off, where predicting no shift gives 0.29, though the three came out in the measured order. From the stack with no layer, which wasn't the check's zero, they were 0.20 V off. The measured values were interpolated or scaled from other doses, and the other elements and quantities are unchecked at this one. No measured shift was compared for Hg.", "limits": "There is no silicon channel, gate metal or fixed charge, and the layer was put at the interface by hand. The potentials have no explicit long-range electrostatics. PET-MAD's energies favour large dipoles more than r²SCAN's do, so it probably exaggerates differences between layers. The slab's free faces can set its gap. The melt's height is fixed by an assumed volume for each oxide, which the added thickness mostly repeats.", "note": "This is one small glass. Its step scatters from glass to glass by 0.6 to 1.2 V, depending on the layer, so only the mean of many is a prediction. A state's shares are as the DFT code divides it among the atoms, and another division would give other shares.", "zero_of_the_shifts": "The blank only adds HfO₂ to HfO₂, which should shift nothing, yet its vacuum step lies 0.41 ± 0.05 V from that of the stack with no layer, for an unknown cause. So the zero of these shifts is unsure by about that much, and those from the blank were mostly more negative than the measured ones.", "r2SCAN": {"vacuum_step_hafnia_less_silica_eV": -0.464, "slab_gap_eV": 1.744, "highest_filled_state_shares": {"O": 0.8, "Si": 0.02, "Hf": 0.02, "Hg": 0.17}, "lowest_empty_state_shares": {"O": 0.53, "Si": 0.01, "Hf": 0.01, "Hg": 0.44}, "threshold_shift_V": -0.682, "largest_force_left_eV_per_angstrom": 0.048, "dopants": {"Hg": {"effective_coordination_number": 2.27, "oxygen_bond_angstrom": 2.051, "share_of_its_oxygens_on_Si": 0.5, "share_of_its_oxygens_on_Hf": 0.33}}, "Si_O_Si_bridges": 42, "oxygens_on_one_Si": 12, "O_O_bonds": 0}, "structure_from_the_learned_potentials": {"cell_angstrom": [10.5, 10.5, 30.0], "elements": "O Si Si O O Si Si O O Si O O Si O O O O O Si O O O O O O O O O Si O O Si O O O Si Si O O O Si O O O Si O O Si O O Si Si Si O Si O O O O Si O O Si Si Si O Si Si O O O O O O Hf O Hf Hf O O O O Hf Hf O Hf O O O O O O Hf Hf O O Hf Hf O O Hf O O Hf Hf O O O O Hf Hf O O Hf O O Hf O O O O O Hf O O Hf O Hf O Hf O O O O Hf O O O Hf O O O O Hf O O O Hg Hg O Hg Hg O Hg Hg O Hg O Hg O Hg Hg O Hg Hg O O O", "tags": "011101000001011010001111010101010000000011110111101000111001010111011001112211222121221112221211221122122221111211211122121212111222221211221121111111111111111111111111", "positions_angstrom": [[0.079, 10.281, 7.515], [8.486, 3.159, 12.54], [7.592, 5.623, 10.687], [0.786, 3.398, 9.642], [1.404, 2.57, 7.311], [7.224, 3.39, 8.873], [5.028, 10.358, 6.879], [2.867, 2.865, 5.201], [10.083, 4.404, 7.535], [9.795, 4.608, 5.923], [2.537, 8.238, 8.283], [8.694, 2.985, 9.364], [1.362, 2.436, 5.69], [8.56, 3.899, 17.208], [6.038, 0.199, 10.832], [9.0, 10.304, 5.356], [8.599, 6.839, 10.341], [5.268, 10.115, 8.458], [1.043, 3.939, 8.111], [8.203, 4.44, 5.572], [0.307, 8.513, 10.08], [6.142, 6.071, 11.316], [2.916, 1.45, 13.397], [2.408, 8.954, 13.241], [4.459, 1.349, 6.576], [9.84, 2.62, 11.74], [0.972, 0.906, 5.299], [5.517, 8.082, 9.908], [0.024, 10.211, 5.877], [3.772, 7.169, 11.638], [4.045, 9.175, 6.346], [6.007, 1.814, 11.119], [6.815, 3.069, 7.355], [0.403, 8.743, 5.356], [2.076, 5.134, 7.716], [9.358, 0.05, 8.567], [3.682, 5.298, 7.938], [0.218, 3.483, 5.163], [10.279, 6.094, 5.473], [7.656, 1.917, 5.236], [4.87, 6.71, 10.522], [5.033, 9.01, 13.145], [8.201, 4.622, 11.811], [4.572, 2.34, 11.646], [0.621, 7.326, 6.096], [4.175, 5.613, 9.499], [7.229, 2.169, 12.121], [5.072, 9.662, 9.984], [8.57, 9.316, 9.275], [2.228, 7.192, 5.886], [10.002, 2.48, 10.134], [4.264, 2.882, 6.047], [7.805, 0.562, 6.101], [8.265, 0.832, 7.646], [2.076, 1.822, 17.283], [6.143, 2.552, 9.704], [7.167, 4.962, 9.259], [6.435, 10.212, 6.097], [4.238, 3.925, 7.304], [3.633, 8.728, 12.275], [4.31, 6.599, 7.184], [1.295, 6.227, 9.81], [3.308, 7.849, 6.894], [3.716, 2.822, 12.941], [1.148, 7.603, 9.005], [10.089, 0.928, 9.724], [7.058, 3.302, 5.784], [9.214, 8.355, 10.447], [3.702, 9.647, 10.868], [5.545, 3.432, 5.167], [0.199, 7.421, 7.681], [1.015, 1.748, 16.096], [9.794, 7.265, 21.233], [9.829, 8.862, 19.206], [4.259, 3.77, 23.311], [0.377, 3.772, 24.786], [5.922, 9.08, 20.668], [3.213, 7.28, 19.511], [5.674, 5.525, 22.829], [3.145, 5.52, 23.023], [2.819, 0.268, 24.834], [6.986, 0.422, 20.459], [6.922, 2.019, 24.412], [0.658, 5.466, 20.674], [8.396, 5.52, 23.024], [6.923, 9.018, 24.412], [7.053, 7.263, 21.075], [1.805, 0.288, 20.977], [7.197, 5.712, 19.03], [8.068, 7.268, 24.836], [5.628, 3.773, 24.784], [5.672, 2.022, 22.826], [3.255, 3.94, 19.29], [1.674, 9.017, 24.413], [4.175, 2.046, 19.433], [9.788, 3.785, 21.137], [1.673, 5.518, 24.414], [4.26, 7.27, 23.313], [9.701, 10.426, 14.214], [9.698, 5.57, 19.248], [1.673, 2.019, 24.412], [0.378, 0.272, 24.785], [7.068, 3.842, 20.869], [9.51, 3.77, 23.312], [9.51, 7.271, 23.312], [0.377, 7.274, 24.788], [0.423, 2.023, 22.828], [2.002, 5.645, 19.082], [1.503, 1.53, 18.839], [8.519, 7.278, 19.693], [5.865, 5.533, 20.747], [3.146, 9.019, 23.024], [1.789, 7.232, 21.006], [8.457, 3.797, 19.327], [8.069, 0.268, 24.834], [1.754, 3.645, 20.629], [8.606, 0.036, 19.212], [4.517, 3.873, 21.169], [2.818, 7.266, 24.836], [3.145, 2.021, 23.023], [6.204, 6.543, 15.259], [8.395, 9.02, 23.024], [3.184, 0.198, 19.454], [2.819, 3.769, 24.837], [2.051, 8.955, 19.169], [9.509, 0.27, 23.311], [4.555, 0.217, 21.167], [5.777, 2.122, 20.654], [6.687, 2.658, 18.792], [4.258, 0.27, 23.311], [5.627, 0.274, 24.785], [0.424, 5.524, 22.829], [8.395, 2.021, 23.022], [5.627, 7.273, 24.787], [0.708, 9.011, 20.733], [0.424, 9.023, 22.828], [3.536, 7.216, 17.274], [7.302, 8.828, 19.091], [6.924, 5.518, 24.413], [5.674, 9.023, 22.829], [4.515, 7.29, 21.137], [9.405, 2.011, 19.338], [8.069, 3.768, 24.836], [0.491, 1.951, 20.651], [8.448, 0.406, 17.306], [8.704, 3.253, 14.115], [5.796, 10.347, 15.882], [1.907, 6.898, 16.198], [9.607, 5.164, 16.121], [3.21, 0.607, 17.309], [6.975, 8.902, 12.596], [6.197, 1.36, 17.292], [4.559, 9.048, 19.18], [5.5, 4.811, 14.602], [1.975, 5.205, 11.36], [2.778, 3.305, 17.45], [9.184, 1.806, 15.83], [4.549, 5.544, 19.181], [4.262, 0.46, 14.636], [8.893, 8.837, 11.964], [4.688, 8.789, 16.645], [1.029, 0.68, 13.751], [0.228, 6.577, 15.083], [6.564, 6.065, 17.16], [10.133, 8.521, 14.564], [2.736, 4.071, 12.798], [9.77, 0.183, 21.112], [4.789, 3.034, 14.155]]}, "structure_after_r2SCAN": {"cell_angstrom": [10.5, 10.5, 30.0], "elements": "O Si Si O O Si Si O O Si O O Si O O O O O Si O O O O O O O O O Si O O Si O O O Si Si O O O Si O O O Si O O Si O O Si Si Si O Si O O O O Si O O Si Si Si O Si Si O O O O O O Hf O Hf Hf O O O O Hf Hf O Hf O O O O O O Hf Hf O O Hf Hf O O Hf O O Hf Hf O O O O Hf Hf O O Hf O O Hf O O O O O Hf O O Hf O Hf O Hf O O O O Hf O O O Hf O O O O Hf O O O Hg Hg O Hg Hg O Hg Hg O Hg O Hg O Hg Hg O Hg Hg O O O", "tags": "011101000001011010001111010101010000000011110111101000111001010111011001112211222121221112221211221122122221111211211122121212111222221211221121111111111111111111111111", "positions_angstrom": [[0.079, 10.281, 7.515], [8.535, 3.19, 12.444], [7.617, 5.633, 10.613], [0.823, 3.397, 9.635], [1.404, 2.57, 7.311], [7.261, 3.382, 8.855], [5.028, 10.358, 6.879], [2.867, 2.865, 5.201], [10.083, 4.404, 7.535], [9.795, 4.608, 5.923], [2.537, 8.238, 8.283], [8.739, 2.995, 9.333], [1.362, 2.436, 5.69], [8.919, 4.097, 16.823], [6.04, 0.202, 10.85], [9.0, 10.304, 5.356], [8.62, 6.84, 10.253], [5.268, 10.115, 8.458], [1.043, 3.939, 8.111], [8.203, 4.44, 5.572], [0.309, 8.534, 10.066], [6.178, 6.056, 11.271], [2.954, 1.522, 13.236], [2.457, 8.869, 13.264], [4.459, 1.349, 6.576], [9.891, 2.624, 11.699], [0.972, 0.906, 5.299], [5.534, 8.078, 9.889], [0.024, 10.211, 5.877], [3.824, 7.142, 11.642], [4.045, 9.175, 6.346], [6.045, 1.822, 11.104], [6.815, 3.069, 7.355], [0.403, 8.743, 5.356], [2.076, 5.134, 7.716], [9.358, 0.05, 8.567], [3.682, 5.298, 7.938], [0.218, 3.483, 5.163], [10.279, 6.094, 5.473], [7.656, 1.917, 5.236], [4.897, 6.703, 10.502], [5.065, 8.97, 13.17], [8.254, 4.636, 11.712], [4.644, 2.445, 11.595], [0.621, 7.326, 6.096], [4.178, 5.611, 9.494], [7.282, 2.184, 12.088], [5.093, 9.659, 9.989], [8.561, 9.323, 9.264], [2.228, 7.192, 5.886], [10.04, 2.476, 10.101], [4.264, 2.882, 6.047], [7.805, 0.562, 6.101], [8.265, 0.832, 7.646], [2.323, 2.069, 16.852], [6.208, 2.51, 9.672], [7.18, 4.959, 9.2], [6.435, 10.212, 6.097], [4.238, 3.925, 7.304], [3.686, 8.69, 12.292], [4.31, 6.599, 7.184], [1.277, 6.244, 9.807], [3.308, 7.849, 6.894], [3.768, 2.899, 12.889], [1.146, 7.618, 8.997], [10.103, 0.919, 9.718], [7.058, 3.302, 5.784], [9.214, 8.352, 10.415], [3.733, 9.615, 10.89], [5.545, 3.432, 5.167], [0.199, 7.421, 7.681], [1.179, 2.075, 15.746], [10.17, 7.422, 20.78], [10.181, 9.013, 18.774], [4.621, 3.927, 22.859], [0.739, 3.93, 24.333], [6.264, 9.227, 20.218], [3.569, 7.438, 19.044], [6.036, 5.682, 22.376], [3.507, 5.677, 22.571], [3.181, 0.426, 24.382], [7.336, 0.577, 20.044], [7.285, 2.176, 23.959], [1.023, 5.638, 20.228], [8.758, 5.678, 22.571], [7.286, 9.176, 23.959], [7.417, 7.408, 20.639], [2.167, 0.448, 20.52], [7.555, 5.863, 18.595], [8.43, 7.426, 24.383], [5.99, 3.93, 24.331], [6.034, 2.18, 22.374], [3.603, 4.099, 18.849], [2.036, 9.175, 23.961], [4.544, 2.191, 18.933], [10.146, 3.95, 20.682], [2.035, 5.676, 23.962], [4.622, 7.428, 22.86], [9.852, 10.342, 14.019], [10.059, 5.731, 18.809], [2.035, 2.176, 23.959], [0.74, 0.43, 24.332], [7.42, 3.998, 20.435], [9.873, 3.927, 22.859], [9.872, 7.429, 22.859], [0.739, 7.432, 24.335], [0.785, 2.181, 22.376], [2.357, 5.808, 18.627], [1.856, 1.73, 18.421], [8.875, 7.433, 19.262], [6.217, 5.687, 20.299], [3.508, 9.176, 22.571], [2.167, 7.394, 20.548], [8.827, 3.951, 18.925], [8.431, 0.426, 24.382], [2.109, 3.813, 20.189], [8.96, 0.18, 18.827], [4.866, 4.014, 20.703], [3.18, 7.424, 24.384], [3.507, 2.179, 22.57], [6.566, 6.597, 14.795], [8.757, 9.178, 22.571], [3.519, 0.362, 19.002], [3.182, 3.926, 24.385], [2.403, 9.116, 18.703], [9.871, 0.428, 22.858], [4.896, 0.381, 20.698], [6.118, 2.272, 20.213], [7.045, 2.803, 18.357], [4.621, 0.428, 22.858], [5.989, 0.431, 24.332], [0.787, 5.682, 22.377], [8.758, 2.178, 22.569], [5.989, 7.43, 24.335], [1.072, 9.161, 20.284], [0.786, 9.18, 22.375], [3.956, 7.324, 16.811], [7.647, 8.982, 18.666], [7.286, 5.676, 23.961], [6.036, 9.18, 22.376], [4.879, 7.458, 20.66], [9.757, 2.16, 18.906], [8.432, 3.926, 24.384], [0.844, 2.121, 20.22], [8.811, 0.477, 16.911], [8.791, 3.359, 13.998], [6.133, 10.518, 15.498], [2.39, 6.946, 15.654], [10.091, 5.237, 15.737], [3.418, 0.803, 16.789], [6.998, 8.843, 12.627], [6.499, 1.484, 16.918], [4.912, 9.228, 18.703], [5.68, 4.876, 14.345], [1.976, 5.266, 11.368], [3.094, 3.51, 16.996], [9.198, 1.921, 15.521], [4.91, 5.682, 18.727], [4.275, 0.576, 14.599], [8.884, 8.788, 11.933], [5.188, 8.848, 16.231], [1.075, 0.8, 13.636], [0.709, 6.525, 14.573], [6.985, 6.171, 16.706], [10.484, 8.457, 14.188], [2.834, 4.186, 12.771], [10.135, 0.338, 20.664], [4.828, 3.105, 14.11]]}, "run_times": ["melt and quench of 2 cells with the learned potential PET-MAD, 64 runs (168 atoms): 2,185 to 7,542 s each on 4 vCPUs (AMD EPYC, Intel Xeon).", "r²SCAN relaxation, 117 runs (168 atoms): 182 to 1,627 s each on 16 vCPUs (AMD EPYC, Intel Xeon).", "HSE06 single point, 3 runs (168 atoms): 560 to 1,955 s each on 16 vCPUs (AMD EPYC, Intel Xeon)."]}